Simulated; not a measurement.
{"formula": "Zr3Rh2AuAl3", "space_group": "P-62m", "property": "relaxed structure and formation energy", "method": {"name": "r²SCAN", "program": "our DFT code", "known_error": "On alloys and other crystals with few anions or none in our tests, it missed measured formation enthalpies by 0.05 eV per atom and volumes by 1.5% on average. Its competing phases and elements may have used any of our builds. Put on one zero, their energies agreed within 0.13 meV per atom in nine of ten, but about one magnetic run in fifty ended in another state."}, "notes": ["A learned potential took the relaxation's first steps, and DFT finished it. No distortion of lower symmetry was looked for, except any that an order of spins or orbitals brings, so the crystal may be unstable against one.", "The values with spin–orbit coupling rest on a further run, with no atom moved. All the others leave it out. In our tests on six compounds, our DFT code and VASP differed by 0.01 eV per atom on average in the coupling's effect on the formation energy.", "The hull is built from a list of measured and predicted phases of these elements, in the same method. Most of those were relaxed by a learned potential and then loosely by DFT, which in a few left the potential's cell as it was.", "In our tests the cohesive energies of 22 transition metals missed by 0.4 eV per atom on average, and a compound carries its elements' errors in proportion.", "The states at the Fermi level are averaged over about 0.1 eV.", "The formation energy is relative to ω-Zr (lower in r²SCAN than its usual form), fcc Rh, fcc Au and fcc Al.", "Our list of phases has no other structure of this formula, so none was compared."], "values": {"formation_energy_eV_per_atom": -0.829, "energy_above_hull_meV_per_atom": 43, "cohesive_energy_eV_per_atom": 5.51, "band_gap_eV": 0.0, "states_at_fermi_level_per_eV_per_atom": 0.23, "unenhanced_sommerfeld_coefficient_mJ_per_K2_per_mol_of_atoms": 0.55, "density_g_per_cm3": 7.92, "volume_Å3_per_atom": 17.64, "magnetic_order": "none", "formation_energy_with_spin_orbit_eV_per_atom": -0.842, "band_gap_with_spin_orbit_eV": 0.0, "states_at_fermi_level_with_spin_orbit_per_eV_per_atom": 0.23, "dimensions_of_bonding": 3, "is_polar": false, "nearest_neighbours_Å": {"Au–Al": 2.62, "Rh–Al": 2.69, "Zr–Rh": 2.81}, "neighbours": {"Zr": "4 Rh at 2.81 Å, 1 Au at 2.93 Å, 6 Al (2 at 2.94 and 4 at 3.11 Å) and 2 Zr at 3.46 Å", "Rh": "3 Al at 2.69 Å and 6 Zr at 2.81 Å", "Au": "6 Al at 2.62 Å and 3 Zr at 2.93 Å", "Al": "2 Au at 2.62 Å, 2 Rh at 2.69 Å and 6 Zr (2 at 2.94 and 4 at 3.11 Å)"}, "shortest_distances_of_other_pairs_Å": {"Al–Al": 3.39, "Rh–Rh": 3.46, "Au–Au": 3.46}, "lowest_mixture_of_other_formulas": [{"formula": "ZrRhAl", "space_group": "P-62m", "share_of_atoms": 0.5, "formation_energy_eV_per_atom": -0.918, "structure_is_by_analogy": true}, {"formula": "Zr3RhAu2Al3", "space_group": "P-62m", "share_of_atoms": 0.5, "formation_energy_eV_per_atom": -0.827, "structure_is_from": "Alexandria"}], "energy_above_that_mixture_meV_per_atom": 43}, "structure": {"cell": {"a": 7.274, "c": 3.464}, "sites": [["Zr", "3f", 0.4034, 0, 0], ["Rh", "2d", "1/3", "2/3", 0.5], ["Au", "1a", 0, 0, 0], ["Al", "3g", 0.7306, 0, 0.5]], "relaxed_in": "r²SCAN", "before_relaxation": {"source": "a calculated one from the Open Quantum Materials Database", "space_group": "P-62m", "cell": {"a": 7.309, "c": 3.478}, "sites": [["Zr", "3f", 0.4019, 0, 0], ["Rh", "2d", "1/3", "2/3", 0.5], ["Au", "1a", 0, 0, 0], ["Al", "3g", 0.7281, 0, 0.5]]}}, "notes_on_the_results": {"notes": ["No lower state came from starting with parallel or opposed spins.", "Its electrons could fill whole bands, but these overlap the next by at least 1.31 eV."]}, "run_times": {"relaxation_and_ground_state": ["The learned potential PET-MAD, first guess at the structure, which DFT may not use (9 atoms): 12 s on 4 vCPUs (AMD EPYC).", "Our DFT code, r²SCAN single point, 10 runs: from 9 s (9 atoms, 250 k-points, light settings) to 31 s (18 atoms, 5×5×5 k-mesh, spin-polarised, light settings) on 4 vCPUs, summing to 3.1 min.", "Our DFT code, r²SCAN single point (18 atoms, 180 k-points, spin-polarised, light settings): 27 s on 16 vCPUs (AMD EPYC).", "Our DFT code, r²SCAN relaxation (9 atoms, 275 k-points, 5 steps): 24 s on 4 vCPUs (AMD EPYC).", "Our DFT code, r²SCAN relaxation (9 atoms, 686 k-points, 5 steps): 15 s on 16 vCPUs (AMD EPYC).", "Our DFT code, r²SCAN single point with band energies (9 atoms, 396 k-points, bands at 140 k-points): 7 s on 16 vCPUs (AMD EPYC).", "Our DFT code, r²SCAN single point with density of states (9 atoms, 144 k-points, 1,152-point k-mesh for the density of states): 24 s on 4 vCPUs (AMD EPYC).", "Our DFT code, r²SCAN+SOC single point with density of states (9 atoms, 144 k-points, 1,152-point k-mesh for the density of states): 17 s on 16 vCPUs (AMD EPYC).", "Together these used 34 vCPU-minutes."]}}